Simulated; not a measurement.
{"formula": "LaNiAl2", "space_group": "Cmcm", "property": "Bader charges", "method": {"name": "r²SCAN, with Bader's analysis of the density", "program": "our DFT code", "known_error": "In our tests on over 100 crystals, our DFT code's and VASP's mean charges of an element differed by 0.01 e in the median, and by about 0.3 e at most, in perchlorates, where our DFT code's match a calculation with all the electrons."}, "notes": ["A Bader charge is not an oxidation state: in a salt it's usually smaller, and in an alloy it also counts how the atoms share the space.", "Our own script averages the atoms' charges, and gives any maximum of the density on a bond between two like atoms of a non-metal or metalloid to those atoms.", "Electrons between the atoms, as in an electride, count as an atom's unless the density has a maximum there."], "values": {"mean_charges_e": {"La": 1.31, "Ni": -2.92, "Al": 0.8}, "mean_basin_volumes_Å3": {"La": 23.8, "Ni": 26.5, "Al": 14.5}}, "structure": {"cell": {"a": 4.084, "b": 11.23, "c": 6.923}, "sites": [["La", "4c", 0, 0.0504, 0.25], ["Ni", "4c", 0, 0.7814, 0.25], ["Al", "8f", 0, 0.3233, 0.0587]], "relaxed_in": "r²SCAN", "starting_structure": "a calculated one from the Alexandria database"}, "ground_state": {"method": "r²SCAN", "program": "our DFT code", "energy_above_hull_meV_per_atom": 0, "magnetic_order": "none"}, "run_times": {"this_property": ["Our DFT code, r²SCAN single point with Bader charges (8 atoms, 540 k-points): 32 s on 4 vCPUs (AMD EPYC)."]}}